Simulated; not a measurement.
{"formula": "AlN", "space_group": "P6_3mc", "property": "point defect", "of": {"defect": "C on Al's site"}, "method": {"name": "HSE06 supercell at one k-point, with the atoms relaxed from where r²SCAN left them after a search in PBEsol, and corrected for its size, with r²SCAN's changes of energy in a larger supercell of 156 atoms", "program": "VASP 6.6.1, with our DFT code for the band gap and the permittivities, and pydefect 0.10.1 for the correction", "known_error": "This sort of defect wasn't checked systematically, but donors' levels deeper than 0.1 eV were 0.3 eV from measured ones on average, and anion vacancies' 0.5 eV; those tests had no larger supercell and no relaxation in the hybrid. This method failed a later check on impurities of many sorts, though it would have passed without the cases in Ge. It missed 11 of 52 measured levels, and we allowed at most a fifth. With each missed one put at a band edge, it was off by 17% of the gap on average, and a guess of mid-gap by 24%. That leaves out 54 more, which it hadn't settled or hadn't been run for. Of the 33 in hosts other than Ge it missed 2, and was off by 9%, against that guess's 24%."}, "notes": ["Charges from +1 to −1 were calculated, in a supercell of 64 atoms whose images lie 9.6 Å apart. There, at one mean-value k-point, away from Γ, VASP relaxed ten defect structures with PBEsol, and then, with r²SCAN, the best at each charge that the defect held. A relaxation stops, often at its first step in the second functional, once it is predicted to gain under 4 meV more in the first or 8 meV in the second, and that gain is counted. One that runs out of steps may have up to 50 meV left. The size correction (after Kumagai and Oba) uses a static permittivity of 7.7 to 9.1 by axis.", "Only the nearest neighbours are listed, so longer bonds may be left out.", "The remaining notes are on the crystal's structure and ground state.", "The gap in r²SCAN is typically 20 to 30% too narrow, by our tests."], "caution": "Some of these results are doubtful; see the notes after them.", "structure": {"cell": {"a": 3.107, "c": 4.979}, "sites": [["Al", "2b", "1/3", "2/3", 0], ["N", "2b", "1/3", "2/3", 0.3816]], "relaxed_in": "r²SCAN", "starting_structure": "a measured one from the Crystallography Open Database"}, "values": {"host_band_gap_eV": 5.6, "stable_charges": [1, 0, -1], "transition_levels": [{"charges": "+1/0", "above_valence_band_eV": 3.97, "below_conduction_band_eV": 1.63}, {"charges": "0/-1", "above_valence_band_eV": 4.04, "below_conduction_band_eV": 1.56}], "capture_of_a_carrier": {"charge_before": 0, "captures": "hole", "zero_phonon_line_eV": 3.97, "relaxation_energy_eV": 1.44, "mean_phonon_energy_meV": 74, "huang_rhys_factor": 19.5, "classical_barrier_to_nonradiative_capture_eV": 1.11, "emission_peak_if_radiative_eV": 2.53, "emission_width_at_300_K_eV": 0.81}}, "ground_state": {"method": "r²SCAN", "program": "our DFT code", "energy_above_hull_meV_per_atom": 0, "magnetic_order": "none"}, "notes_on_the_results": {"notes": ["VASP then relaxed the perfect cell and three of the defect's structures in HSE06, on the same lattice. The perfect cell's atoms hardly moved. The valence-band top is the perfect cell's highest level, moved by r²SCAN's step from its k-point to the true top, and the gap of 5.6 eV is HSE06's by our DFT code.", "With r²SCAN, VASP also relaxed the states that are stable or nearly so in a larger supercell, of 156 atoms whose images lie 12.3 Å apart, and corrected them likewise. That changed their energies by −0.01 eV at +1, +0.03 eV at 0 and +0.02 eV at −1. HSE06 wasn't run in that cell, and its energies at those charges are given the same changes.", "As the Fermi level rises through the gap, the defect's charge goes from +1 to 0, then −1. (+1/0) lies 3.97 eV above the valence-band top and 1.63 eV below the conduction-band bottom. (0/−1) lies 4.04 eV above the valence-band top and 1.56 eV below the conduction-band bottom.", "Counting from the valence-band top, the study from r²SCAN's energies, in the same gap, has (+1/0) at 3.89 eV; (0/−1) at 4.13 eV.", "At a charge of +1, it has 4 N at 1.57 Å, where Al had 4 N at 1.89 Å. At a charge of 0, with one unpaired electron and 79% of the atoms' spin on one C, it has 3 N at 1.48 Å, where Al had 4 N at 1.89 Å, and lies 0.6 Å off the site. At a charge of −1, it has 3 N at 1.57 Å, where Al had 4 N at 1.89 Å, and lies 1.0 Å off the site.", "The defect's own relaxation in HSE06 gained 0.00 eV at +1, 0.00 eV at 0 and 0.01 eV at −1.", "At a charge of 0 the defect can capture a hole from the valence-band top, which frees 3.97 eV. The atoms then move, by 3.5 amu^½ Å in mass-weighted distance, and give 1.44 eV to phonons, so the emission peaks at 2.53 eV. Of that relaxation, 0.28 eV is the correction for the cell's size, mostly for the ions' polarisation beyond it. The motion and its forces are only those within the cell. By the forces that set off that motion, the phonons' mean energy is 74 meV, and so the Huang–Rhys factor is 19. That makes the band 0.77 eV wide at half its height in the cold, and 0.81 eV at 300 K. The two states' parabolas cross 1.1 eV up, which is the classical barrier to capture without light. Any error in HSE06's gap passes into these energies. Stiff modes rule the phonons' mean energy, so the Huang–Rhys factor is a lower bound. In our one test, HSE06 put the emission of C in GaN 0.6 eV too low.", "The charge 0 is stable by only 0.03 eV, which is within this method's error, so it may not be stable at all. HSE06 often makes so wide a gap too narrow, by a few tenths of an eV or, in the widest, by over 2 eV, so levels may lie further from one edge or both than is given, and one just inside the true gap may be missed.", "The remaining notes are on the crystal's structure and ground state.", "Only estimates put some other structures of this formula higher, so one may still be lower. They rest partly on a stored DFT result in our DFT code's r²SCAN, and partly on structures that a learned potential relaxed, and DFT didn't."]}, "run_times": {"this_property": ["Our DFT code, r²SCAN single point (4 atoms, 320 k-points): 4 s on 4 vCPUs (AMD EPYC).", "Our DFT code, HSE06 single point (4 atoms, 144 k-points): 3 s on 16 vCPUs (AMD EPYC).", "Our DFT code, r²SCAN single point with band energies (4 atoms, 600 k-points, bands at 4 k-points): 4 s on 4 vCPUs (AMD EPYC).", "Our DFT code, r²SCAN DFPT Γ-point phonons, permittivity and Born charges with their ground state (4 atoms, 320 k-points, 320-point k-mesh for the density and further k-points of its own for the field's response): 8 s on 4 vCPUs (Intel Xeon).", "pydefect, finite-size charge corrections, 15 runs: 2 to 4 s each on 4 vCPUs, summing to 33 s.", "Its runs, timed or not, include those on the perfect crystal, and the semilocal search for the defect's structures."]}}